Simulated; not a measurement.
{"formula": "Ca2BiIrO6", "space_group": "P2_1/c", "property": "band gap", "method": {"name": "HSE06, without phonons or spin–orbit coupling", "program": "dft", "known_error": "In our one test on a magnet of a 4d or 5d metal HSE06's gap was about 2 eV wider than the measured one, and in 44 magnetic insulators of 3d metals it missed by 0.7 eV on average."}, "notes": ["Spin–orbit coupling, which is left out, may narrow or close this gap.", "In our tests on 266 insulators with bismuth, it took 0.45 eV off the gap in the median, and up to 1.7.", "HSE06's band edges were sought on its k-mesh, at points where the ground state's bands lie at or near their edges, and where its own levels pointed to a narrower gap. So a place that symmetry doesn't fix is usually taken from those bands, and is only rough.", "HSE06 with spin–orbit coupling isn't set up here for magnets.", "An atomic sphere holds only a third to three quarters of a 4d or 5d ion's spin.", "Coordinates of k are in the reciprocal axes of the conventional cell.", "The remaining notes are on the crystal's structure and ground state.", "Without a U, r²SCAN can turn an insulating oxide or halide with moments into a metal.", "The magnetic orders were compared without spin–orbit coupling, which is strong on Ir, and can change which is lowest.", "r²SCAN can give a metal moments that are too large, or that the real one lacks, and can choose the wrong order."], "caution": "Some of these results are doubtful; see the notes after them.", "structure": {"cell": {"a": 5.566, "b": 5.902, "c": 9.721, "beta": 124.22}, "sites": [["Ca", "4e", 0.2705, 0.0628, 0.7479], ["Bi", "2a", 0, 0, 0], ["Ir", "2d", 0.5, 0, 0.5], ["O", "4e", 0.1507, 0.0585, 0.276], ["O", "4e", 0.2714, 0.6793, 0.0586], ["O", "4e", 0.4042, 0.218, 0.0753]], "relaxed_in": "r²SCAN", "starting_structure": "a calculated one from the Alexandria database"}, "values": {"band_gap_eV": 0.44, "gap_type": "indirect", "valence_top_at": "zone-boundary point k = (0.5, 0.5, −0.5)", "conduction_bottom_at": "zone-boundary point k = (0, 0.5, 0.5)", "least_direct_gap_eV": 0.7, "least_direct_gap_at": "near k = (0.18, 0.36, 0.31)", "band_gap_with_spin_orbit_eV": null, "sizes_of_the_largest_moments_within_atomic_spheres_μB": {"Ir": 0.9, "O": 0.12}}, "ground_state": {"method": "r²SCAN", "program": "dft", "energy_above_hull_meV_per_atom": 75, "band_gap_eV": 0.0, "band_gap_with_spin_orbit_eV": 0.0, "magnetic_order": "antiferromagnetic"}, "notes_on_the_results": {"notes": ["HSE06 can hold up moments and open a false gap in a compound of a 4d or 5d metal that is really a metal, as many ruthenates and molybdates are."]}, "run_times": {"this_property": ["HSE06 single point with band energies, 10 runs (20 atoms, 60 k-points, spin-polarised): from 95 s (bands at 8 k-points) to 3.0 min (bands at 15 k-points) on 16 vCPUs (AMD EPYC), summing to 25 min.", "PBEsol+U single point, 5 runs (20 atoms, 12 k-points, spin-polarised): 12 to 15 s each on 4 vCPUs (AMD EPYC), summing to 67 s.", "PBEsol+U search for the lowest filling of the orbitals (20 atoms, 12 k-points, spin-polarised, light settings): 61 s on 4 vCPUs (AMD EPYC).", "Together these used 6.9 vCPU-hours."]}}